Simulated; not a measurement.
{"subject": "Diffusion of S in place of Al, with one Al vacancy, along the coincidence interface of Al-terminated θ-CuAl2(001) with two sheets of graphene", "series": ["Vacancies, alone or with a guest, diffusing along the coincidence interface of Al-terminated θ-CuAl2(001) with two sheets of graphene, in which the moving element changes", "Diffusion of S in place of Al, with one Al vacancy, along interfaces of CuAl2 (θ phase), in which the liner or cap changes"], "method": "Plane-wave PAW r²SCAN+rVV10, at a cutoff of 450 eV, with no spin–orbit coupling, zero-point energy, tunnelling or entropy. The periodic cell has 170 sites and one defect, 8.5 Å from its images. Its size is fixed, as are the atoms at its second interface, 13.3 Å away through the CuAl2 and 6.4 Å on the other side. The sheets were kept from sliding as a whole. The perfect crystal's cell has 96 sites, and meshes that are about as dense. A learned potential proposed the defect's forms and the hops between them, some of several atoms at once, from 4.5 Å into the CuAl2, where heights are negative, to 1.0 Å beyond the interface. The guest wasn't tried on the sites of the C or inside that, where it may lie lower. An optimiser of ours then relaxed on r²SCAN+rVV10's forces the forms that might be lowest, and the forms and saddles of the lowest routes, aiming at 0.03 eV/Å, on 5 k-points and with a Gaussian smearing of 0.25 eV. Those runs had no spin. It passed by those of the host's hops that the potential, corrected by the case's DFT results, put about 0.3 eV or more under their route's top. Hops in which atoms pass from site to site in a ring round the cell, or that take an antisite about half its width from the rest of the defect, were left out. Each relaxed hop was traced from end to end, in steps that move no atom by more than about 1 Å, so a short one may have no points but its ends and its top. No frequencies were calculated. Each energy is a single point on 27 k-points, with a search for lower electronic states, extrapolated from a smearing of 0.15 eV. There the program solves a few k-points and interpolates to the rest, and the search's trials take a coarser mesh. The other methods are such single points on r²SCAN+rVV10's deciding structures, on 27 k-points, scaled to their own volume of CuAl2: rev-vdW-DF2 (390 eV, lengths × 1.0121) and RPBE+D4 (390 eV, lengths × 0.9952). Lengths, charges and moments are r²SCAN+rVV10's. A route is a chain of hops that carries S on without end, at least partly along the named direction, and its migration barrier is its highest point over that defect's lowest form. A guest and its vacancy or extra atom travel together, within about half the cell's width, so routes on which they part are left out. Of the host's atoms only Al was sent from site to site, so forms and routes with antisites weren't sought, though any that turned up count. They could raise or lower the barrier. Each migration barrier counts from the lowest state in its own cell, so where the interface binds the mover it can have a higher one than the crystal and still carry more.", "known_errors": "In random cases without a gap, a second search, twice as hard and on another potential, changed the easiest direction's value by 0.03 eV on average (2% of the mean value), and by over 0.1 eV in 4 of 32, and the other direction's by 0.02 eV on average (1% of the mean value), and by over 0.1 eV in 3 of 32. In tests, mostly of metals' grain boundaries, a new search in a cell of about twice the area changed the easiest direction's value by 0.15 eV on average (8% of the mean value), and by over 0.1 eV in 7 of 12, and the other direction's by 0.13 eV on average (6% of the mean value), and by over 0.1 eV in 3 of 11. One ordered boundary or interface at 0 K isn't a real one, which is more disordered and has many routes. ", "lab_check": "This sort missed its lab check, of activation energies along wires' interfaces. Differences between liners or caps were off by 0.39 eV, or 128% of their measured size. Real liners and caps are often amorphous, and ours are crystals.", "clean_interface": {"method": "r²SCAN+rVV10", "surface_cells_of_wire_and_partner": [3, 20], "angle_between_their_shortest_lattice_vectors_deg": 15.0, "wire_strain_percent": 0, "partner_principal_strains_percent": [3.5, -0.4], "wire_thickness_A": 13.3, "partner_thickness_A": 6.5, "wire_atoms_in_a_full_layer": 18, "wire_atoms_added_at_the_interface": 0, "wires_outer_layers": [{"atoms": 12, "spacing_from_the_partners_first_layer_A": 3.49}, {"atoms": 6, "spacing_from_the_partners_first_layer_A": 4.45}], "pairs_across_the_interface": {"Al-C": {"shortest_A": 3.5}, "Cu-C": {"shortest_A": 4.48}}, "work_of_separation_J_m2": 0.35, "work_of_parting_one_layer_within_the_wire_J_m2": 2.4, "found_by": "learned potentials' searches over translations and the number of the wire's formula units, with the lowest forms relaxed in r²SCAN+rVV10. The orientation and termination were chosen, and the interface was kept sharp."}, "doubts": ["Some of these results are doubtful; see the notes after them."], "in_the_perfect_crystal": [{"defect": "S in place of Al, with one Al vacancy", "searched": {"PET-MAD": {"starts": 122, "forms": 41, "paths": 227}, "r²SCAN+rVV10": {"forms": 4, "paths": 1, "further_tops_looked_at": 2}}, "forms": [{"form": "A", "S": {"neighbours_A": {"Al": [2.36, 2.37, 2.41], "Cu": [2.42, 2.43]}, "next_atom_beyond_those_A": 3.28, "Voronoi_volume_A3": 17.2, "from_the_nearest_Al_site_A": 1.09}, "emptiest_Al_site_before_it_was_emptied": {"neighbours_A": {"Cu": [2.55, 2.55, 2.55, 2.55], "Al": [2.7, 2.85, 2.85, 3.06, 3.06, 3.06, 3.06, 3.19, 3.19, 3.19, 3.19]}, "next_atom_beyond_those_A": 4.23, "Voronoi_volume_A3": 15.5}, "nearest_atom_to_that_site_now_A": 2.42, "S_to_that_A": 2.42, "over_the_lowest_form_eV": {"r²SCAN+rVV10": 0.0}}, {"form": "B", "S": {"neighbours_A": {"Al": [2.31, 2.37, 2.67], "Cu": [2.32, 2.58]}, "next_atom_beyond_those_A": 3.07, "Voronoi_volume_A3": 18.1, "from_the_nearest_Al_site_A": 1.21, "Bader_charge_e": -1.41}, "emptiest_Al_site_before_it_was_emptied": {"neighbours_A": {"Cu": [2.55, 2.55, 2.55, 2.55], "Al": [2.7, 2.85, 2.85, 3.06, 3.06, 3.06, 3.06, 3.19, 3.19, 3.19, 3.19]}, "next_atom_beyond_those_A": 4.23, "Voronoi_volume_A3": 15.5}, "nearest_atom_to_that_site_now_A": 1.94, "S_to_that_A": 1.94, "over_the_lowest_form_eV": {"r²SCAN+rVV10": 0.0}}, {"form": "C", "S": {"neighbours_A": {"Cu": [2.26], "Al": [2.38, 2.41, 2.51]}, "next_atom_beyond_those_A": 2.88, "Voronoi_volume_A3": 17.3, "from_the_nearest_Al_site_A": 1.33, "Bader_charge_e": -1.47}, "emptiest_Al_site_before_it_was_emptied": {"neighbours_A": {"Cu": [2.55, 2.55, 2.55, 2.55], "Al": [2.7, 2.85, 2.85, 3.06, 3.06, 3.06, 3.06, 3.19, 3.19, 3.19, 3.19]}, "next_atom_beyond_those_A": 4.23, "Voronoi_volume_A3": 15.5}, "nearest_atom_to_that_site_now_A": 0.81, "S_to_that_A": 1.75, "host_atoms_well_off_their_sites": 1, "over_the_lowest_form_eV": {"r²SCAN+rVV10": 0.08}}, {"form": "D", "S": {"neighbours_A": {"Al": [2.29, 2.38, 2.44], "Cu": [2.38]}, "next_atom_beyond_those_A": 2.78, "Voronoi_volume_A3": 16.7, "from_the_nearest_Al_site_A": 1.13, "Bader_charge_e": -1.6}, "emptiest_Al_site_before_it_was_emptied": {"neighbours_A": {"Cu": [2.55, 2.55, 2.55, 2.55], "Al": [2.7, 2.85, 2.85, 3.06, 3.06, 3.06, 3.06, 3.19, 3.19, 3.19, 3.19]}, "next_atom_beyond_those_A": 4.23, "Voronoi_volume_A3": 15.5}, "nearest_atom_to_that_site_now_A": 2.57, "S_to_that_A": 2.88, "over_the_lowest_form_eV": {"r²SCAN+rVV10": 0.37}}], "main_hops": [{"hop": 1, "between_forms": ["B", "D"], "atoms_that_move_A": [["Al", 2.86], ["S", 0.87]], "S_at_the_top": {"neighbours_A": {"Al": [2.35, 2.36, 2.42, 2.73], "Cu": [2.46, 2.7]}, "next_atom_beyond_those_A": 3.23, "Voronoi_volume_A3": 16.9, "Bader_charge_e": -1.6}, "top_over_its_two_ends_eV": {"r²SCAN+rVV10": [0.92, 0.54]}, "top_over_the_lowest_form_eV": {"r²SCAN+rVV10": 0.92}}], "lowest_route_in_any_direction": {"hops_in_a_repeat": 12, "repeat_A": 4.79, "highest_hop": 1, "migration_barrier_eV": {"r²SCAN+rVV10": 0.92, "rev-vdW-DF2": 0.77, "RPBE+D4": 1.03}}}], "at_the_interface": [{"defect": "S in place of Al, with one Al vacancy", "searched": {"PET-MAD": {"starts": 659, "forms": 397, "paths": 661}, "r²SCAN+rVV10": {"forms": 44, "paths": 16, "further_tops_looked_at": 59}}, "forms": [{"form": "A", "S": {"height_A": -1.64, "neighbours_A": {"Al": [2.26, 2.38], "Cu": [2.45, 2.47]}, "next_atom_beyond_those_A": 3.47, "Voronoi_volume_A3": 25.1, "from_the_nearest_Al_site_A": 1.63}, "emptiest_Al_site_before_it_was_emptied": {"height_A": -1.74, "neighbours_A": {"Cu": [2.46, 2.47], "Al": [2.61, 2.75, 2.93, 2.94]}, "next_atom_beyond_those_A": 3.19, "Voronoi_volume_A3": 20.4}, "nearest_atom_to_that_site_now_A": 1.89, "S_to_that_A": 1.89, "over_the_lowest_form_eV": {"r²SCAN+rVV10": 0.0}}, {"form": "B", "S": {"height_A": -1.65, "neighbours_A": {"Al": [2.26, 2.37], "Cu": [2.46, 2.46]}, "next_atom_beyond_those_A": 3.6, "Voronoi_volume_A3": 25.0, "from_the_nearest_Al_site_A": 1.55}, "emptiest_Al_site_before_it_was_emptied": {"height_A": -1.76, "neighbours_A": {"Cu": [2.46, 2.46], "Al": [2.61, 2.75, 2.93, 2.93, 3.18, 3.18, 3.19, 3.19]}, "next_atom_beyond_those_A": 3.54, "Voronoi_volume_A3": 20.3}, "nearest_atom_to_that_site_now_A": 1.89, "S_to_that_A": 1.89, "over_the_lowest_form_eV": {"r²SCAN+rVV10": 0.04}}, {"form": "C", "S": {"height_A": -1.48, "neighbours_A": {"Al": [2.33, 2.38, 2.51], "Cu": [2.43, 2.86]}, "next_atom_beyond_those_A": 3.33, "Voronoi_volume_A3": 21.9, "from_the_nearest_Al_site_A": 1.6}, "emptiest_Al_site_before_it_was_emptied": {"height_A": -1.75, "neighbours_A": {"Cu": [2.47, 2.47], "Al": [2.6, 2.76, 2.9, 2.91]}, "next_atom_beyond_those_A": 3.19, "Voronoi_volume_A3": 20.3}, "nearest_atom_to_that_site_now_A": 2.32, "S_to_that_A": 4.66, "host_atoms_well_off_their_sites": 1, "over_the_lowest_form_eV": {"r²SCAN+rVV10": 0.64}}, {"form": "D", "S": {"height_A": -0.8, "neighbours_A": {"Al": [2.22, 2.3], "Cu": [2.24]}, "next_atom_beyond_those_A": 2.89, "Voronoi_volume_A3": 20.4, "from_the_nearest_Al_site_A": 1.86}, "emptiest_Al_site_before_it_was_emptied": {"height_A": -1.74, "neighbours_A": {"Cu": [2.46, 2.46], "Al": [2.6, 2.75, 2.94, 2.94]}, "next_atom_beyond_those_A": 3.17, "Voronoi_volume_A3": 20.3}, "nearest_atom_to_that_site_now_A": 2.46, "S_to_that_A": 2.95, "over_the_lowest_form_eV": {"r²SCAN+rVV10": 0.65}}], "main_hops": [{"hop": 1, "between_forms": ["one that isn't listed", "one that isn't listed"], "atoms_that_move_A": [["Al", 3.53], ["S", 1.13]], "S_at_the_top": {"height_A": -0.8, "neighbours_A": {"Cu": [2.21], "Al": [2.33, 2.36, 2.54], "C": [2.8]}, "next_atom_beyond_those_A": 2.95, "Voronoi_volume_A3": 19.0}, "top_over_the_lowest_form_eV": {"r²SCAN+rVV10": 0.91}}, {"hop": 2, "between_forms": ["D", "C"], "atoms_that_move_A": [["Al", 2.39], ["Al", 1.39], ["S", 1.38]], "S_at_the_top": {"height_A": -0.79, "neighbours_A": {"Cu": [2.22], "Al": [2.23, 2.29]}, "next_atom_beyond_those_A": 2.92, "Voronoi_volume_A3": 19.8}, "top_over_its_two_ends_eV": {"r²SCAN+rVV10": [0.29, 0.29]}, "top_over_the_lowest_form_eV": {"r²SCAN+rVV10": 0.94}}], "lowest_route_along_[010]": {"hops_in_a_repeat": 15, "repeat_A": {"[010]": 5.99, "[-100]": 5.99}, "highest_hop": 2, "migration_barrier_eV": {"r²SCAN+rVV10": 0.94, "rev-vdW-DF2": 0.77, "RPBE+D4": 1.11}}, "lowest_route_along_[-100]": {"hops_in_a_repeat": 15, "repeat_A": {"[010]": 5.99, "[-100]": 5.99}, "highest_hop": 2, "migration_barrier_eV": {"r²SCAN+rVV10": 0.94, "rev-vdW-DF2": 0.77, "RPBE+D4": 1.11}}}], "result": {"in the perfect crystal": {"migration_barrier_eV": {"r²SCAN+rVV10": 0.92, "rev-vdW-DF2": 0.77, "RPBE+D4": 1.03}}, "along [010]": {"migration_barrier_eV": {"r²SCAN+rVV10": 0.94, "rev-vdW-DF2": 0.77, "RPBE+D4": 1.11}}, "along [-100]": {"migration_barrier_eV": {"r²SCAN+rVV10": 0.94, "rev-vdW-DF2": 0.77, "RPBE+D4": 1.11}}, "segregation_energy_eV_negative_if_bound": {"r²SCAN+rVV10": -1.53, "rev-vdW-DF2": -1.29, "RPBE+D4": -1.86}, "easiest_top_over_the_lowest_state_in_the_perfect_crystal_eV": {"r²SCAN+rVV10": -0.59, "rev-vdW-DF2": -0.52, "RPBE+D4": -0.75}, "easiest_direction_less_the_perfect_crystal_eV": {"r²SCAN+rVV10": 0.02, "rev-vdW-DF2": 0.0, "RPBE+D4": 0.08}, "agreement": "In RPBE+D4 the migration barrier is higher along the interface. In r²SCAN+rVV10 and rev-vdW-DF2 the difference is within 0.05 eV of zero. They span 0.08 eV, or 100% of the largest.", "with_the_segregation_energy_counted": {"about": "That difference plus the segregation energy is the change in the activation energy of the flux that this defect carries, while it's dilute and in equilibrium with the perfect crystal. A strongly bound one soon fills its sites, and then gains less. Another defect may carry more.", "easiest_direction_less_the_perfect_crystal_eV": {"r²SCAN+rVV10": -1.51, "rev-vdW-DF2": -1.29, "RPBE+D4": -1.78}, "agreement": "The methods agree on the sign. In r²SCAN+rVV10, rev-vdW-DF2 and RPBE+D4 that flux has a lower activation energy along the interface. They span 0.49 eV, or 28% of the largest."}, "log10_rates": {"about": "The common logarithm of (kT/h) exp(−E/kT), per second, with that migration barrier as E. The prefactor is assumed, and entropies and correlation are left out, so it may be off by a few powers of ten. It's for a defect that is already there.", "at_100_C": {"easiest direction": {"r²SCAN+rVV10": 0.2, "rev-vdW-DF2": 2.5, "RPBE+D4": -2.1, "spread": 4.6}, "perfect crystal": {"r²SCAN+rVV10": 0.5, "rev-vdW-DF2": 2.5, "RPBE+D4": -1.0, "spread": 3.5}}, "at_400_C": {"easiest direction": {"r²SCAN+rVV10": 6.1, "rev-vdW-DF2": 7.4, "RPBE+D4": 4.8, "spread": 2.6}, "perfect crystal": {"r²SCAN+rVV10": 6.3, "rev-vdW-DF2": 7.4, "RPBE+D4": 5.4, "spread": 2.0}}}}, "structures": {"of": "S in place of Al, with one Al vacancy, at the interface, relaxed in r²SCAN+rVV10", "cell_A": [[5.9905, 5.9905, 0.0], [-11.981, 5.9905, 0.0], [-0.4196, -0.4196, 19.7198]], "interface_at_z_A": 9.86, "symbols": "Cu Cu Cu Cu Cu Cu C C C C C C C C C C C C C C C C C C C C C C C C C C C C C C C C C C C C C C C C Al Al Al Al Al Al Al Al Al Al Al Al Cu Cu Cu Cu Cu Cu Cu Cu Cu Cu Cu Cu Cu Cu Cu Cu Cu Cu Cu Cu Cu Cu Cu Cu C C C C C C C C C C C C C C C C C C C C C C C C C C C C C C C C C C C C C C C C Al Al Al Al Al Al Al Al Al Al Al Al Al Al Al Al Al Al Al Al Al Al Al Al Al Al Al Al Al Al Al Al Al Al Al Al Al Al Al Al Al Al Al Al Al Al S", "lowest_form_A": [[-6.97, 6.8, 17.23], [-3.97, 9.79, 17.23], [-1.1, 0.68, 17.24], [1.9, 3.67, 17.24], [-0.97, 6.79, 17.23], [-3.96, 3.79, 17.23], [-3.65, 8.9, 14.98], [-4.06, 10.3, 15.0], [-5.46, 10.7, 14.94], [-11.84, 6.1, 14.95], [2.34, 5.91, 14.92], [1.93, 7.3, 14.92], [0.55, 7.71, 14.94], [-5.86, 3.11, 14.93], [-7.25, 3.51, 14.92], [-7.66, 4.9, 14.93], [-9.04, 5.32, 14.94], [-9.45, 6.7, 14.92], [-10.84, 7.1, 14.92], [0.73, 2.5, 14.94], [-1.26, 0.52, 15.0], [-1.66, 1.92, 14.94], [-3.06, 2.31, 14.94], [-3.46, 3.71, 14.98], [-4.86, 4.11, 14.96], [-5.25, 5.51, 14.93], [-6.65, 5.9, 14.96], [-7.05, 7.3, 14.98], [-8.45, 7.71, 14.94], [-8.84, 9.1, 14.94], [-0.66, 2.91, 14.92], [-1.06, 4.31, 14.92], [-2.45, 4.72, 14.94], [-2.86, 6.1, 14.93], [-4.25, 6.51, 14.92], [-4.66, 7.9, 14.93], [-6.04, 8.31, 14.94], [-6.45, 9.7, 14.92], [-7.85, 10.1, 14.92], [3.72, 5.5, 14.94], [1.74, 3.51, 15.0], [1.33, 4.91, 14.95], [-0.06, 5.3, 14.94], [-0.46, 6.7, 15.0], [-1.86, 7.11, 14.98], [-2.26, 8.5, 14.94], [-6.03, 8.82, 18.49], [-7.94, 4.73, 18.48], [-3.03, 7.73, 18.48], [-10.98, 5.79, 18.49], [-0.11, 2.76, 18.49], [3.98, 4.66, 18.49], [-9.06, 7.68, 18.49], [1.02, 5.77, 18.49], [-6.03, 2.82, 18.48], [-1.94, 4.73, 18.49], [-3.09, 1.7, 18.49], [-4.93, 5.83, 18.48], [-4.0, 9.76, 19.61], [-7.0, 6.76, 19.6], [1.95, 3.73, 19.63], [-1.04, 0.73, 19.63], [-3.99, 3.76, 19.6], [-1.0, 6.76, 19.6], [-6.59, 7.18, 2.28], [-3.6, 10.17, 2.28], [-0.6, 1.16, 2.33], [2.4, 4.15, 2.33], [-0.58, 7.17, 2.27], [-3.58, 4.17, 2.27], [-3.59, 10.14, 4.68], [-6.57, 7.17, 4.68], [2.38, 4.15, 4.76], [-0.59, 1.19, 4.76], [-3.59, 4.17, 4.64], [-0.6, 7.17, 4.64], [-6.59, 7.15, 7.11], [-3.56, 10.18, 7.12], [-0.63, 1.25, 7.23], [2.33, 4.2, 7.23], [-0.64, 7.2, 7.07], [-3.62, 4.21, 7.07], [-3.58, 8.97, 11.63], [-8.57, 3.98, 11.62], [-5.38, 10.77, 11.61], [-10.37, 5.78, 11.6], [2.41, 5.97, 11.62], [-2.58, 0.98, 11.62], [0.61, 7.77, 11.63], [-4.38, 2.78, 11.63], [-7.18, 3.58, 11.64], [-6.18, 4.58, 11.64], [-8.98, 5.38, 11.61], [-7.97, 6.38, 11.61], [-10.77, 7.17, 11.6], [-9.77, 8.17, 11.61], [-1.19, 0.58, 11.62], [-0.18, 1.58, 11.61], [-2.98, 2.38, 11.62], [-1.98, 3.38, 11.62], [-4.78, 4.18, 11.64], [-3.78, 5.18, 11.64], [-6.58, 5.97, 11.62], [-5.58, 6.98, 11.63], [-8.38, 7.77, 11.6], [-7.37, 8.77, 11.61], [-0.59, 2.98, 11.61], [0.42, 3.98, 11.61], [-2.39, 4.77, 11.63], [-1.38, 5.78, 11.63], [-4.18, 6.57, 11.64], [-3.18, 7.58, 11.64], [-5.98, 8.37, 11.61], [-4.98, 9.37, 11.61], [-7.78, 10.17, 11.61], [-6.77, 11.17, 11.61], [1.81, 3.58, 11.61], [2.81, 4.58, 11.61], [0.01, 5.37, 11.62], [1.01, 6.38, 11.62], [-1.79, 7.17, 11.64], [-0.78, 8.18, 11.64], [-8.64, 6.24, 1.09], [-4.54, 8.13, 1.11], [-5.63, 5.13, 1.08], [-7.55, 9.21, 1.11], [3.34, 6.2, 1.14], [1.43, 2.11, 1.11], [-5.64, 11.11, 1.12], [-1.54, 3.2, 1.11], [-2.64, 6.23, 1.09], [1.46, 8.12, 1.08], [0.35, 5.11, 1.11], [-1.54, 9.22, 1.1], [-5.64, 9.22, 3.49], [-7.57, 5.16, 3.47], [-2.64, 8.13, 3.44], [-10.54, 6.2, 3.51], [0.38, 3.18, 3.5], [4.42, 5.14, 3.55], [-8.62, 8.11, 3.5], [1.45, 6.2, 3.48], [-5.63, 3.23, 3.43], [-1.54, 5.11, 3.45], [-2.63, 2.12, 3.48], [-4.55, 6.21, 3.45], [-8.6, 6.19, 5.86], [-4.53, 8.1, 5.81], [-5.63, 5.11, 5.77], [-7.56, 9.19, 5.92], [3.34, 6.21, 5.9], [1.5, 2.07, 5.85], [-5.6, 11.15, 5.94], [-1.57, 3.25, 5.81], [-2.62, 6.18, 5.8], [-4.55, 2.13, 5.81], [0.32, 5.15, 5.82], [-1.53, 9.22, 5.78], [-5.65, 9.24, 8.08], [-7.36, 4.96, 8.02], [-4.6, 6.24, 8.09], [-0.15, 3.71, 8.14], [4.49, 5.08, 8.13], [1.41, 6.31, 8.11], [-5.52, 3.11, 8.16], [-1.95, 5.52, 8.36], [-2.74, 2.16, 8.11], [-2.7, 8.15, 8.08], [-10.53, 8.12, 8.22]], "top_of_the_easiest_route_A": [[-6.97, 6.8, 17.23], [-3.97, 9.79, 17.23], [-1.1, 0.68, 17.24], [1.9, 3.67, 17.24], [-0.97, 6.79, 17.23], [-3.96, 3.79, 17.23], [-3.65, 8.9, 14.98], [-4.06, 10.3, 15.0], [-5.46, 10.7, 14.94], [-11.84, 6.1, 14.95], [2.34, 5.91, 14.92], [1.93, 7.3, 14.92], [0.55, 7.71, 14.94], [-5.86, 3.11, 14.93], [-7.25, 3.51, 14.92], [-7.66, 4.9, 14.93], [-9.04, 5.32, 14.94], [-9.45, 6.7, 14.92], [-10.84, 7.1, 14.92], [0.73, 2.5, 14.94], [-1.26, 0.52, 15.0], [-1.66, 1.92, 14.94], [-3.06, 2.31, 14.94], [-3.46, 3.71, 14.98], [-4.86, 4.11, 14.96], [-5.25, 5.51, 14.93], [-6.65, 5.9, 14.96], [-7.05, 7.3, 14.98], [-8.45, 7.71, 14.94], [-8.84, 9.1, 14.94], [-0.66, 2.91, 14.92], [-1.06, 4.31, 14.92], [-2.45, 4.72, 14.94], [-2.86, 6.1, 14.93], [-4.25, 6.51, 14.92], [-4.66, 7.9, 14.93], [-6.04, 8.31, 14.94], [-6.45, 9.7, 14.92], [-7.85, 10.1, 14.92], [3.72, 5.5, 14.94], [1.74, 3.51, 15.0], [1.33, 4.91, 14.95], [-0.06, 5.3, 14.94], [-0.46, 6.7, 15.0], [-1.86, 7.11, 14.98], [-2.26, 8.5, 14.94], [-6.03, 8.82, 18.49], [-7.94, 4.73, 18.48], [-3.03, 7.73, 18.48], [-10.98, 5.79, 18.49], [-0.11, 2.76, 18.49], [3.98, 4.66, 18.49], [-9.06, 7.68, 18.49], [1.02, 5.77, 18.49], [-6.03, 2.82, 18.48], [-1.94, 4.73, 18.49], [-3.09, 1.7, 18.49], [-4.93, 5.83, 18.48], [-4.0, 9.75, 19.58], [-7.0, 6.76, 19.59], [1.95, 3.73, 19.61], [-1.04, 0.73, 19.61], [-4.0, 3.77, 19.59], [-1.01, 6.76, 19.59], [-6.59, 7.18, 2.26], [-3.6, 10.16, 2.24], [-0.61, 1.18, 2.28], [2.39, 4.17, 2.29], [-0.58, 7.16, 2.24], [-3.6, 4.18, 2.26], [-3.6, 10.14, 4.62], [-6.58, 7.18, 4.64], [2.38, 4.19, 4.7], [-0.61, 1.23, 4.68], [-3.61, 4.17, 4.65], [-0.58, 7.16, 4.6], [-6.54, 7.2, 6.96], [-3.7, 10.22, 7.04], [-0.56, 1.2, 7.14], [2.33, 4.17, 7.14], [-0.62, 7.21, 7.04], [-3.61, 4.16, 7.09], [-3.58, 8.98, 11.69], [-8.57, 3.99, 11.71], [-5.38, 10.78, 11.68], [-10.36, 5.79, 11.69], [2.41, 5.98, 11.66], [-2.58, 0.99, 11.65], [0.61, 7.78, 11.66], [-4.38, 2.79, 11.66], [-7.18, 3.59, 11.71], [-6.17, 4.59, 11.75], [-8.97, 5.38, 11.74], [-7.97, 6.39, 11.81], [-10.77, 7.18, 11.68], [-9.76, 8.18, 11.72], [-1.18, 0.59, 11.66], [-0.18, 1.59, 11.66], [-2.98, 2.39, 11.65], [-1.98, 3.39, 11.64], [-4.78, 4.19, 11.7], [-3.78, 5.19, 11.69], [-6.57, 5.98, 11.81], [-5.57, 6.98, 11.78], [-8.37, 7.78, 11.79], [-7.37, 8.78, 11.76], [-0.58, 2.99, 11.65], [0.42, 3.99, 11.66], [-2.38, 4.78, 11.65], [-1.38, 5.79, 11.65], [-4.18, 6.58, 11.72], [-3.18, 7.59, 11.69], [-5.98, 8.38, 11.76], [-4.97, 9.38, 11.7], [-7.77, 10.18, 11.71], [-6.77, 11.18, 11.68], [1.81, 3.59, 11.69], [2.82, 4.59, 11.69], [0.01, 5.38, 11.65], [1.02, 6.39, 11.64], [-1.78, 7.18, 11.66], [-0.78, 8.19, 11.67], [-8.64, 6.24, 1.07], [-4.54, 8.12, 1.08], [-5.63, 5.13, 1.07], [-7.55, 9.22, 1.09], [3.33, 6.21, 1.1], [1.44, 2.12, 1.09], [-5.65, 11.11, 1.08], [-1.55, 3.22, 1.09], [-2.64, 6.22, 1.08], [1.46, 8.12, 1.08], [0.34, 5.11, 1.09], [-1.53, 9.23, 1.09], [-5.64, 9.22, 3.42], [-7.56, 5.14, 3.44], [-2.64, 8.11, 3.41], [-10.53, 6.24, 3.41], [0.38, 3.21, 3.49], [4.41, 5.16, 3.5], [-8.64, 8.14, 3.47], [1.44, 6.2, 3.45], [-5.63, 3.22, 3.44], [-1.55, 5.12, 3.43], [-2.64, 2.14, 3.46], [-4.56, 6.2, 3.45], [-8.67, 6.19, 5.76], [-4.51, 8.15, 5.82], [-5.66, 5.1, 5.82], [-7.52, 9.27, 5.75], [3.46, 6.14, 5.99], [1.49, 2.12, 5.9], [-5.57, 11.22, 5.71], [-1.57, 3.23, 5.82], [-2.62, 6.22, 5.74], [-4.51, 2.09, 5.8], [0.32, 5.14, 5.81], [-1.56, 9.19, 5.72], [-6.7, 10.88, 8.04], [-7.65, 4.94, 8.06], [-4.34, 6.31, 7.98], [0.2, 3.36, 8.07], [-8.16, 8.8, 8.35], [1.41, 6.28, 8.1], [-5.68, 3.24, 8.05], [-1.61, 5.23, 8.12], [-2.67, 2.09, 8.1], [-2.61, 8.23, 8.08], [-7.16, 6.94, 9.07]]}, "notes_on_the_results": {"doubts": ["For S in place of Al, with one Al vacancy, at the interface: in RPBE+D4, the program warns that its dispersion energy in the cell without the defect may not compare with other structures'.", "For S in place of Al, with one Al vacancy, at the interface: in RPBE+D4, the program warns that its dispersion energy at its lowest form may not compare with other structures'.", "For S in place of Al, with one Al vacancy, at the interface: in RPBE+D4, the program warns that its dispersion energy at its highest point along [010] may not compare with other structures'.", "For S in place of Al, with one Al vacancy, at the interface: in RPBE+D4, the program warns that its dispersion energy at its highest point along [-100] may not compare with other structures'."]}, "run_times": ["r²SCAN+rVV10 stresses of the perfect crystal, for its lattice, in the DFT code (6 atoms): 122 s on 16 vCPUs (AMD EPYC).", "search for forms and paths on the learned potential PET-MAD (169 atoms): 11,313 s on 16 vCPUs (AMD EPYC).", "r²SCAN+rVV10 relaxations of forms, paths and saddles in the DFT code, 18 runs (169 atoms): 9 to 214 s each on one H100.", "force constants on the learned potential PET-MAD, from which DFT's optimiser starts, 15 runs (169 atoms): 41 to 471 s each on 8 vCPUs (AMD EPYC, Intel Xeon).", "search for forms and paths on the learned potential PET-MAD, 15 runs (95 to 169 atoms): 4 to 2,484 s each on 8 vCPUs (AMD EPYC, Intel Xeon).", "r²SCAN+rVV10 single point, with a search for lower electronic states, in the DFT code, 6 runs (169 atoms): 34 to 44 s each on one H100.", "rev-vdW-DF2 stresses of the perfect crystal, for its lattice, in the DFT code (6 atoms): 88 s on 16 vCPUs (AMD EPYC).", "rev-vdW-DF2 single point, with a search for lower electronic states, in the DFT code, 4 runs (169 atoms): 24 to 28 s each on one H100.", "RPBE+D4 stresses of the perfect crystal, for its lattice, in the DFT code (6 atoms): 64 s on 16 vCPUs (AMD EPYC).", "RPBE+D4 single point, with a search for lower electronic states, in the DFT code, 4 runs (169 atoms): 19 to 35 s each on one H100.", "r²SCAN+rVV10 single point, with a search for lower electronic states, in the DFT code (170 atoms): 33 s on one H200.", "rev-vdW-DF2 single point, with a search for lower electronic states, in the DFT code (170 atoms): 34 s on one H200.", "RPBE+D4 single point, with a search for lower electronic states, in the DFT code (170 atoms): 17 s on one H200.", "r²SCAN+rVV10 relaxations of forms, paths and saddles in the DFT code, 4 runs (95 atoms): 123 to 438 s each on 8 vCPUs (AMD EPYC 9755).", "r²SCAN+rVV10 single point, with a search for lower electronic states, in the DFT code, 6 runs (95 to 96 atoms): 354 to 471 s each on 8 vCPUs (AMD EPYC, AMD EPYC 9755).", "rev-vdW-DF2 single point, with a search for lower electronic states, in the DFT code, 4 runs (95 to 96 atoms): 177 to 246 s each on 8 vCPUs (AMD EPYC, AMD EPYC 9755).", "RPBE+D4 single point, with a search for lower electronic states, in the DFT code, 4 runs (95 to 96 atoms): 199 to 228 s each on 8 vCPUs (AMD EPYC, AMD EPYC 9755)."]}